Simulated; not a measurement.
{"formula": "Fe2Pd6Ag", "space_group": "C2/m", "property": "magnetocrystalline anisotropy and orbital moments", "method": {"name": "r²SCAN with spin–orbit coupling, in the projected form, by second variation, summed by tetrahedra", "program": "dft", "known_error": "On 20 ferromagnetic metals in our tests, given their measured structures and orders, it had the measured easy direction for 16 and the anisotropy constant within a factor of two for 10, but another order can reverse its sign. r²SCAN has no unique form for spins that can tilt. On 60 random magnets with small cells, in the DFT code but with smearing, older PAW data and coarser k-meshes, the spin–orbit part in its multicollinear form, which we trust less, differed from the projected form's by a median of 21%, and had the other sign for 6. In the projected form, second variation came within 10% of self-consistent runs for 56 of the 58 of those that had both."}, "notes": ["The anisotropy field is 2K/M, the magnetic hardness is √(K/μ₀M²), and the bound on the energy product is for a coercivity as large as that field.", "The anisotropy is for 0 K, and includes the dipolar energy. We haven't tested the orbital moments against measurements.", "An element's sites are numbered as they come in the structure.", "The remaining notes are on the crystal's structure and ground state.", "r²SCAN puts the magnetic metals Cr, Fe and Co too low in energy beside many of their compounds, so one that has been made can seem unstable, most of all where that element is among its competing phases.", "r²SCAN can give a metal moments that are too large, or that the real one lacks, and can choose the wrong order."], "structure": {"cell": {"a": 8.771, "b": 3.974, "c": 8.167, "beta": 111.55}, "sites": [["Fe", "4i", 0.3447, 0, 0.4388], ["Pd", "4i", 0.0251, 0, 0.3499], ["Pd", "4i", 0.3127, 0, 0.7558], ["Pd", "4i", 0.3411, 0, 0.119], ["Ag", "2a", 0, 0, 0]], "relaxed_in": "r²SCAN", "starting_structure": "a calculated one from the Alexandria database"}, "values": {"anisotropy_constant_MJ_per_m3": 0.32, "anisotropy_energy_meV_per_magnetic_atom": 0.13, "easy_axis": "b", "hard_axis": "[1 0 0.64]", "direction_is_clear_of_the_k_point_error": true, "anisotropy_field_T": 1.1, "magnetic_hardness_parameter": 0.89, "bound_on_the_energy_product_kJ_per_m3": 101, "spin_magnetisation_T": 0.71, "orbital_moments_μB": {"spins along b": {"Fe": 0.053, "Pd1": 0.034, "Pd2": 0.029, "Pd3": 0.025, "Ag": 0.003}, "spins along [−0.27 0 1]": {"Fe": 0.055, "Pd1": 0.035, "Pd2": 0.028, "Pd3": 0.021, "Ag": 0.002}}}, "ground_state": {"method": "r²SCAN", "program": "dft", "energy_above_hull_meV_per_atom": 24, "magnetic_order": "ferromagnetic"}, "notes_on_the_results": {"notes": ["Spin–orbit coupling is added to the collinear state by second variation. In r²SCAN the spin moments within atomic spheres are Fe 3.40, Pd1 0.31, Pd2 0.26, Pd3 0.18 μB. The magnetic atoms are taken to be those of Fe.", "The easiest direction is b. Spins along [−0.27 0 1] cost 0.134 meV per magnetic atom more, and along [1 0 0.64], the hardest, 0.275. The barrier between the first two is K = 0.324 MJ/m³, to within about 0.021 from the k-points and how they are summed.", "In meV per magnetic atom, the energy along [−0.27 0 1] less that along b is made of +0.109 from spin–orbit coupling in second variation with smearing, −0.011 from removing the smearing and +0.036 from the dipolar fields between the atoms (without a sample's shape). Half the change in each element's spin–orbit energy is Fe +0.029, Pd +0.062, Ag +0.019. That splits what two elements cause together equally between them, and would add up to the first part if second order were exact.", "Orbital moments are means over a site's atoms, projected on orthogonalised (Löwdin) atomic orbitals, in second variation, and positive where parallel to the atom's spin.", "The dipolar part is summed over the spin density of the run without spin–orbit coupling. It leaves out each atom's field on itself, taking an atom to be all the points that lie nearest to it.", "In its projected form, r²SCAN sees the spin density only along the direction that is being tested, so a tilt of the spins away from that direction has no exchange field.", "The finest k-mesh has 8,100 points. The directions' energies are summed on it by tetrahedra, which have no smearing but converge more slowly with the k-mesh. The density, the spin and orbital moments and the elements' shares have a Gaussian smearing of 0.1 eV. The PAW data and the cutoff, of 561 eV, are the defaults of the DFT code."]}, "run_times": {"this_property": ["r²SCAN single point (9 atoms, 300 k-points, spin-polarised): 24 s on 8 vCPUs (Intel Xeon).", "NumPy and SciPy, dipolar sum over the spin density: 4 s on 8 vCPUs (Intel Xeon).", "r²SCAN single point with force-theorem magnetic anisotropy, continued from the converged state, 2 runs (9 atoms, 300 k-points, spin-polarised): 3.6 min (2,400-point k-mesh for the non-self-consistent bands) and 8.1 min (8,100-point k-mesh for the non-self-consistent bands) on 8 vCPUs (Intel Xeon).", "Together these used 97 vCPU-minutes."]}}